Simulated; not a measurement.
{"formula": "CeBePuN3", "space_group": "P2_1/m", "property": "magnetic ground state among collinear orders", "method": {"name": "r²SCAN", "program": "dft", "known_error": "On compounds of Ce, Yb and the actinides in our tests, it told rightly whether a magnet has a net moment or is an antiferromagnet in 29 of 41, and gave moments to 30 of 43 that have no magnetic order."}, "notes": ["The moments are spins alone, and a site's is that within a sphere whose radius is about 0.4 of its atom's shortest bond.", "A label such as N1 counts that element's sites, in the structure's order.", "The values with spin–orbit coupling rest on a further run, with no atom moved and the spins started along c. All the others leave it out. A small change in Ce's spin doesn't show that the coupling matters little.", "The polarisation is averaged over about 0.1 eV.", "r²SCAN leaves the 4f electron of trivalent Ce at the Fermi level, which can make an insulator a metal. A partly filled 4f shell has several states in r²SCAN, and a calculation can end in one that is up to 0.1 eV per atom above the lowest.", "A partly filled 5f shell has several states in r²SCAN, and a calculation can end in one that is up to 0.1 eV per atom above the lowest, with another gap and another ranking of the magnetic orders. In our tests, r²SCAN's volumes for metals with moments on plutonium ran from 6% too small to 10% too large.", "The moments on plutonium are the spins alone, without the orbital moment, which opposes the spin and is usually as large or larger. The real moments on plutonium, and their order, may be quite different, and in many such metals they vanish.", "r²SCAN can give a metal moments that are too large, or that the real one lacks, and can choose the wrong order.", "The moment on Ce is the spin alone, without the orbital moment, which opposes the spin and is usually larger."], "caution": "Some of these results are doubtful; see the notes after them.", "structure": {"cell": {"a": 6.9, "b": 3.32, "c": 7.249, "beta": 99.06}, "sites": [["Ce", "2e", 0.2085, 0.25, 0.1694], ["Be", "2e", 0.595, 0.25, 0.0746], ["Pu", "2e", 0.189, 0.25, 0.6533], ["N", "2e", 0.4965, 0.25, 0.8466], ["N", "2e", 0.8472, 0.25, 0.1186], ["N", "2e", 0.8549, 0.25, 0.5975]], "relaxed_in": "r²SCAN", "starting_structure": "a calculated one from the Alexandria database"}, "values": {"magnetic_order": "ferromagnetic", "kind_of_order_is_decided_in_this_method": false, "net_moment_μB_per_formula_unit": 4.98, "magnetisation_T": 0.71, "site_moments_μB": {"Ce": 0.64, "Pu": 3.81, "N1": -0.05, "N2": -0.08, "N3": -0.14}, "spin_polarisation_at_fermi_level_percent": 96, "with_spin_orbit": {"sizes_of_spin_moments_μB": {"Ce": 0.64, "Pu": 3.59}, "net_spin_moment_μB_per_formula_unit": 4.79}, "without_it_on_the_same_k_points": {"sizes_of_spin_moments_μB": {"Ce": 0.64, "Pu": 3.81}, "net_spin_moment_μB_per_formula_unit": 4.99}, "list_of_orders": [{"order": "parallel spins", "energy_meV_per_magnetic_atom": 0}, {"order": "spins opposed in none of the Pu–Pu pairs at 3.32 Å, none at 5.41 Å, all at 6.25 Å and none of the Ce–Pu pairs at 3.54 Å", "energy_meV_per_magnetic_atom": 1.4}, {"order": "spins opposed in none of the Pu–Pu pairs at 3.32 Å, all at 5.41 Å, all at 6.25 Å and none of the Ce–Pu pairs at 3.54 Å", "energy_meV_per_magnetic_atom": 4.6}, {"order": "Ce opposed to Pu (spins opposed in none of the Pu–Pu pairs at 3.32 Å, none at 5.41 Å, none at 6.25 Å and all of the Ce–Pu pairs at 3.54 Å)", "energy_meV_per_magnetic_atom": 16.6}, {"order": "spins opposed in all of the Pu–Pu pairs at 3.32 Å, half at 5.41 Å, half at 6.25 Å and all of the Ce–Pu pairs at 3.54 Å", "energy_meV_per_magnetic_atom": 51}]}, "ground_state": {"method": "r²SCAN", "program": "dft", "energy_above_hull_meV_per_atom": 66}, "notes_on_the_results": {"notes": ["By their coarse meshes of k-points, the list's energies can be several meV off.", "The magnetic order is undecided, since the lowest states are too close to rank with confidence. One of them has opposed spins and no net moment, and the values are for another.", "This is the lowest state found from 24 collinear starts. The list's distances and energies, per Ce or Pu atom, are from rougher runs with fewer k-points, on the structure relaxed from parallel spins. With the two compared states relaxed and with the full k-points, the best other state lies 2.0 meV per Ce or Pu atom higher. The list leaves out further states, from +7.5 up.", "It isn't a half-metal: the minority spin has a gap of 1.25 eV, but the Fermi level lies 0.12 eV above it. DFT can miss strong correlation in the 5f bands of plutonium, so the real states at the Fermi level may be quite different."]}}